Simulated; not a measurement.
{"title": "The residual resistivity of Al3Zr (D023) with vacancies on sites of Al, 2.9 for each 100 of all its sites, which is 4% of its Al sites", "composition, at.%": {"Zr": 25.7, "Al": 74.3}, "the perfect crystal": "Al3Zr (D023), I4/mmm (139)", "series": ["The residual resistivity of Al3Zr (D023) with vacancies on sites of Al", "The residual resistivity of Al3Zr (D023) with defects, about 3 for each 100 of all the crystal's sites", "The residual resistivity of aluminides with vacancies on sites of Al, about 3 for each 100 of all the crystal's sites"], "method": "The Kubo–Greenwood formula, summed by our own script on the levels and velocities of plane-wave PAW DFT in VASP 6.6.1, in r²SCAN, PBEsol and LDA, all on structures that PBEsol relaxed at 400 eV on 2×2×2 k-points. Each method has one self-consistent run on each cell, on 8 other inequivalent k-points, at 400 eV, with a Gaussian smearing of 0.1 eV and the PBE PAW datasets Al and Zr_sv. The runs have no spin, and no moments were tried. A periodic cell conducts perfectly by itself, so each one's conductivity, as a mean over directions, was summed with an added scattering rate η of 0.1 to 0.5 eV (a Lorentzian's half width), and fitted to 1/(ρ + aη) + cη. The result is the cells' mean ρ, and the extrapolation is our own. The atoms are at rest, so it leaves out phonons, as well as grain boundaries, surfaces, spin–orbit coupling and localisation beyond the cell.", "structures found by": "Three supercells of different shapes each had 52 Zr and 156 Al sites. In each, 6 random Al atoms were taken out. Each cell was shaken and relaxed on the learned potential PET-MAD, and PBEsol then relaxed its atoms and its cell. The disorder is frozen in, and wasn't annealed. We didn't calculate whether the crystal would hold so much, or would hold it in this form, so a real film may instead have other defects, clusters or a second phase.", "our tests": "We compared about 680 of our results with about 3 defects for each 100 sites, in PBEsol, with the dilute limit by another method and program, which they needn't match exactly. In hosts with ample carriers, about 530 defects with no spin gave a median of 0.99 times that limit, with four fifths between 0.78 and 1.22 times, and all between 0.3 and 2.5. Another 70 weak scatterers, whose limit is under 5 µΩ·cm, gave 0.8 to 2.3 times, and 34 that were run with spin 0.2 to 1.9. In semimetals and other hosts with few carriers, 46 gave 0.1 to 3.3 times. That leaves out the cases that we call unresolved and ten whose guests lay in another place, and no larger amount was compared. The functionals share these errors, so their spread is no bound on them.", "lab check": "This method narrowly passed its lab check on crystals. r²SCAN (or PBEsol, for three with moments) was off by a factor of 1.32 on average, where our limit for passing is 1.35, against the measured residual resistivities of 21 crystals with 2 to 26% of vacancies or solutes. It gave 0.6 to 1.3 times the measured value, but 3.5 times for one nitride whose perfect crystal is unstable. It put in the right order all ten pairs that differ only in amount, and whose measured values differ by over 20%. None had interstitials or exchanged atoms, and none was of NiAl, TiN, Ru, Mo, Rh or Ir.", "results": {"r²SCAN": {"the residual resistivity, in µΩ·cm": 56.3, "the same from each cell alone, µΩ·cm": [56.9, 58.1, 53.8], "the same from η of 0.2 to 0.6 eV, µΩ·cm": 65.2, "the same for the perfect crystal, which should give zero, µΩ·cm": 1.9, "states at the Fermi level, per eV and atom": 0.29, "the perfect crystal's states there": 0.24}, "PBEsol": {"the residual resistivity, in µΩ·cm": 55.2, "the same from each cell alone, µΩ·cm": [55.2, 56.2, 54.1], "the same from η of 0.2 to 0.6 eV, µΩ·cm": 64.6, "the same for the perfect crystal, which should give zero, µΩ·cm": 2.5, "states at the Fermi level, per eV and atom": 0.31, "the perfect crystal's states there": 0.26}, "LDA": {"the residual resistivity, in µΩ·cm": 55.4, "the same from each cell alone, µΩ·cm": [55.1, 56.7, 54.3], "the same from η of 0.2 to 0.6 eV, µΩ·cm": 64.9, "the same for the perfect crystal, which should give zero, µΩ·cm": 2.5, "states at the Fermi level, per eV and atom": 0.32, "the perfect crystal's states there": 0.26}}, "the methods' range, as % of their mean": 2, "the resistivity over the number of defects for each 100 of all the sites, µΩ·cm": {"r²SCAN": 20, "PBEsol": 19, "LDA": 19}, "each element's rough share of the states at the Fermi level within the atoms' spheres, in r²SCAN, %": {"Zr": 77, "Al": 23}, "the relaxed cells, in PBEsol": {"density, g/cm³": 4.13, "the perfect crystal's density, g/cm³": 4.19, "swelling over the perfect crystal with as many sites, % by volume (unsure by 0.5 points or more)": -0.5, "the largest principal strain of any cell against the perfect crystal, at equal volumes, % (unsure by up to 2 points)": 0.4, "rms move of the atoms from their sites, Å": 0.04, "shortest and typical distance from an atom of the first element to the nearest of the second, Å": {"Zr–Zr": [3.9, 3.97], "Zr–Al": [2.77, 2.81], "Al–Al": [2.77, 2.81]}}, "the first cell": {"vectors, Å": [[-7.964, -11.965, 0.001], [11.944, -7.976, 0.0], [-0.001, -0.001, 17.113]], "atoms, Å": [["Al", 1.99, -15.95, 17.09], ["Al", -0.01, -13.96, 17.09], ["Al", 1.98, -15.95, 4.28], ["Al", -0.02, -13.99, 4.31], ["Al", -0.05, -15.95, 6.36], ["Al", -0.01, -15.92, 10.78], ["Al", 3.96, -17.89, 8.6], ["Al", 1.92, -15.92, 8.59], ["Al", 3.97, -17.93, 12.79], ["Al", 2.0, -15.96, 12.79], ["Al", 1.99, -17.95, 14.93], ["Al", 1.99, -17.95, 2.15], ["Al", 5.97, -15.96, 17.11], ["Al", 3.98, -13.96, 17.1], ["Al", 5.97, -15.95, 4.28], ["Al", 3.98, -13.96, 4.29], ["Al", 3.97, -15.95, 6.41], ["Al", -1.99, -11.98, 17.11], ["Al", -3.98, -9.97, 17.11], ["Al", -1.99, -11.99, 4.31], ["Al", -3.98, -9.97, 4.29], ["Al", -3.98, -11.97, 6.44], ["Al", -3.96, -12.0, 10.69], ["Al", -1.92, -12.0, 8.58], ["Al", -1.99, -11.97, 12.83], ["Al", -1.96, -13.97, 14.83], ["Al", -1.99, -14.01, 2.26], ["Al", 1.99, -11.97, 17.1], ["Al", 0.0, -9.97, 17.11], ["Al", 1.98, -11.99, 4.29], ["Al", 0.0, -9.98, 4.3], ["Al", 0.01, -11.99, 6.44], ["Al", -0.01, -11.99, 10.79], ["Al", 3.94, -14.0, 8.6], ["Al", 1.92, -12.01, 8.58], ["Al", 3.97, -13.98, 12.79], ["Al", 2.0, -11.97, 12.83], ["Al", 1.96, -13.97, 14.82], ["Al", 1.99, -13.96, 2.14], ["Al", 5.97, -11.97, 17.11], ["Al", 3.98, -9.97, 17.11], ["Al", 5.96, -11.97, 4.29], ["Al", 3.97, -9.98, 4.29], ["Al", 3.97, -11.97, 6.45], ["Al", 3.97, -11.97, 10.7], ["Al", 7.96, -13.96, 8.57], ["Al", 5.98, -11.97, 8.57], ["Al", 7.96, -13.96, 12.83], ["Al", 5.96, -11.97, 12.83], ["Al", 5.97, -13.96, 14.94], ["Al", 5.97, -13.96, 2.15], ["Al", -1.99, -3.99, 17.11], ["Al", 7.96, -9.97, 17.11], ["Al", -1.99, -3.99, 4.29], ["Al", 7.96, -9.97, 4.29], ["Al", 7.96, -11.97, 6.43], ["Al", 7.96, -11.97, 10.7], ["Al", -3.97, -9.99, 8.57], ["Al", 5.95, -15.95, 8.59], ["Al", -3.97, -9.98, 12.83], ["Al", 5.95, -15.96, 12.79], ["Al", -5.97, -9.97, 14.94], ["Al", -5.97, -9.98, 2.15], ["Al", -1.99, -7.98, 17.11], ["Al", -3.98, -5.98, 17.11], ["Al", -1.99, -7.98, 4.29], ["Al", -3.98, -5.98, 4.29], ["Al", -3.98, -7.98, 6.44], ["Al", -4.01, -7.98, 10.7], ["Al", 0.01, -9.95, 8.58], ["Al", -1.99, -7.97, 8.57], ["Al", 0.0, -9.98, 12.83], ["Al", -1.98, -7.98, 12.83], ["Al", -1.99, -9.97, 14.95], ["Al", -1.99, -9.98, 2.15], ["Al", 1.99, -7.98, 17.11], ["Al", 0.0, -5.98, 17.11], ["Al", 2.0, -7.97, 4.28], ["Al", 0.0, -5.98, 4.29], ["Al", 0.01, -7.97, 6.44], ["Al", 0.04, -7.97, 10.71], ["Al", 3.97, -9.97, 8.6], ["Al", 2.03, -7.97, 8.59], ["Al", 3.98, -9.96, 12.79], ["Al", 2.01, -7.98, 12.8], ["Al", 2.0, -9.97, 14.94], ["Al", 1.99, -9.97, 2.15], ["Al", 5.97, -7.97, 0.0], ["Al", 3.99, -5.98, 17.11], ["Al", 5.97, -7.96, 4.3], ["Al", 4.02, -5.95, 4.28], ["Al", 3.97, -7.97, 6.41], ["Al", 7.95, -9.98, 8.57], ["Al", 5.92, -7.99, 8.6], ["Al", 7.96, -9.97, 12.83], ["Al", 5.96, -7.97, 12.8], ["Al", 5.97, -9.97, 14.94], ["Al", 5.97, -9.97, 2.15], ["Al", 9.95, -7.98, 17.11], ["Al", 7.96, -5.99, 0.0], ["Al", 9.94, -7.96, 4.29], ["Al", 7.92, -5.94, 4.3], ["Al", 7.96, -7.98, 6.44], ["Al", 7.92, -7.98, 10.7], ["Al", 0.0, -1.99, 8.56], ["Al", 9.95, -7.97, 8.56], ["Al", 0.0, -1.99, 12.83], ["Al", 9.95, -7.97, 12.83], ["Al", 9.95, -9.97, 14.95], ["Al", 9.95, -9.97, 2.15], ["Al", 0.03, -5.98, 8.58], ["Al", -1.99, -3.99, 8.57], ["Al", 0.02, -5.98, 12.82], ["Al", -1.99, -3.99, 12.83], ["Al", -1.99, -5.98, 14.95], ["Al", -1.99, -5.98, 2.15], ["Al", 1.98, -3.99, 17.1], ["Al", 0.0, -1.99, 17.11], ["Al", 2.0, -3.98, 4.27], ["Al", 0.0, -1.99, 4.29], ["Al", 0.01, -3.99, 6.43], ["Al", 0.04, -3.99, 10.71], ["Al", 3.99, -5.95, 8.59], ["Al", 2.03, -3.98, 8.58], ["Al", 3.99, -5.97, 12.76], ["Al", 2.01, -3.98, 12.8], ["Al", 2.0, -5.98, 14.92], ["Al", 1.99, -5.99, 2.15], ["Al", -1.99, -15.95, 17.11], ["Al", -3.97, -13.96, 17.11], ["Al", -3.94, -13.99, 4.29], ["Al", 4.04, -3.99, 6.3], ["Al", 7.94, -6.0, 8.57], ["Al", -1.96, -15.92, 8.57], ["Al", 7.94, -5.97, 12.82], ["Al", 5.95, -3.98, 12.8], ["Al", 5.96, -5.98, 14.91], ["Al", 5.97, -5.93, 2.25], ["Al", -5.97, -11.97, 17.11], ["Al", 3.99, -17.95, 17.11], ["Al", -5.96, -11.98, 4.29], ["Al", 3.98, -17.95, 4.28], ["Al", 3.98, -19.93, 6.43], ["Al", 3.97, -19.91, 10.7], ["Al", -3.95, -13.99, 8.59], ["Al", -5.98, -11.96, 8.57], ["Al", -3.97, -13.97, 12.78], ["Al", -5.97, -11.96, 12.82], ["Al", 1.99, -2.0, 14.94], ["Al", 1.99, -1.99, 2.15], ["Zr", 0.03, -15.95, 1.99], ["Zr", 0.0, -15.98, 15.09], ["Zr", 1.94, -17.96, 10.58], ["Zr", 1.98, -17.94, 6.55], ["Zr", 3.98, -15.95, 2.02], ["Zr", 3.98, -15.96, 15.08], ["Zr", -3.97, -11.97, 2.02], ["Zr", -3.98, -11.97, 15.09], ["Zr", -1.95, -13.95, 10.6], ["Zr", -2.0, -13.93, 6.55], ["Zr", 0.0, -11.97, 2.01], ["Zr", 0.0, -11.95, 15.09], ["Zr", 1.96, -13.95, 10.61], ["Zr", 2.01, -13.97, 6.52], ["Zr", 3.98, -11.97, 2.02], ["Zr", 3.98, -11.97, 15.08], ["Zr", 5.97, -13.94, 10.58], ["Zr", 5.96, -13.96, 6.54], ["Zr", 7.96, -11.97, 2.03], ["Zr", 7.96, -11.97, 15.09], ["Zr", -5.96, -9.99, 10.58], ["Zr", -5.98, -9.96, 6.54], ["Zr", -3.98, -7.98, 2.03], ["Zr", -3.98, -7.97, 15.08], ["Zr", -1.99, -9.96, 10.58], ["Zr", -1.98, -9.97, 6.55], ["Zr", 0.0, -7.98, 2.03], ["Zr", 0.0, -7.98, 15.09], ["Zr", 1.98, -10.0, 10.58], ["Zr", 1.99, -9.97, 6.55], ["Zr", 3.98, -7.98, 2.02], ["Zr", 3.98, -7.97, 15.08], ["Zr", 5.98, -10.0, 10.58], ["Zr", 5.96, -9.98, 6.54], ["Zr", 7.95, -7.97, 2.03], ["Zr", 7.96, -7.98, 15.09], ["Zr", 9.96, -9.96, 10.59], ["Zr", 9.95, -9.97, 6.53], ["Zr", -1.98, -5.99, 10.59], ["Zr", -1.99, -5.98, 6.54], ["Zr", 0.0, -3.99, 2.03], ["Zr", 0.0, -3.99, 15.09], ["Zr", 2.02, -5.97, 10.58], ["Zr", 2.0, -5.97, 6.53], ["Zr", 3.95, -3.99, 2.0], ["Zr", 3.98, -3.99, 15.09], ["Zr", 5.95, -5.97, 10.57], ["Zr", 5.97, -6.01, 6.56], ["Zr", -7.96, -11.96, 2.03], ["Zr", 11.94, -7.98, 15.09], ["Zr", 1.98, -1.97, 10.57], ["Zr", 2.0, -2.0, 6.54]]}, "run_times": ["relaxations with the learned potential PET-MAD, and not DFT, 4 runs (202 to 208 atoms): 33 to 41 s each on 4 vCPUs (AMD EPYC).", "PBEsol relaxation, in VASP, 4 runs (202 to 208 atoms): 794 to 2,057 s each on 32 vCPUs (AMD EPYC).", "r²SCAN single point with optical matrix elements, in VASP, 6 runs (202 to 208 atoms): 1,981 to 3,352 s each on 32 vCPUs (AMD EPYC).", "PBEsol single point with optical matrix elements, in VASP, 6 runs (202 to 208 atoms): 833 to 1,598 s each on 32 vCPUs (AMD EPYC, Intel Xeon).", "LDA single point with optical matrix elements, in VASP, 6 runs (202 to 208 atoms): 947 to 1,846 s each on 32 vCPUs (AMD EPYC)."]}